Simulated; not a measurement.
{"formula": "LiMnIn4S8", "space_group": "Cm", "property": "electric field gradients and quadrupole couplings", "method": {"name": "r²SCAN", "program": "dft", "known_error": "In our tests on 74 crystals, none a known magnet or with a U, 83 quadrupole couplings lay typically 10% from the measured ones, but small ones can be far off, and in four salts with nearly degenerate d orbitals Fe's Mössbauer splittings were mostly 1.6 to 3 times too large."}, "notes": ["The gradients are for atoms at rest. Vzz is the tensor's principal value of largest size. A coupling is the size of eQVzz/h, for the isotope's tabulated quadrupole moment Q (Stone, IAEA, INDC(NDS)-0833, 2021). A site's number counts its element's sites in the structure's order.", "Spin–orbit coupling is left out, which can move the gradients at and beside In. In our tests it moved some heavy elements' by next to nothing, and Bi's in Bi₂Se₃ by over half.", "The gradients are those of the magnetic state, whose order, uneven filling of the orbitals or slight distortion can give a site a gradient or an asymmetry that the structure's symmetry forbids. Where it makes a site's atoms differ, the largest is given. An NQR line leaves out the hyperfine field of that order, which would split it.", "The remaining notes are on the crystal's structure and ground state.", "r²SCAN can give a metal moments that are too large, or that the real one lacks, and can choose the wrong order."], "caution": "Some of these results are doubtful; see the notes after them.", "values": {"sites": {"Li": {"Vzz_1e21_V_per_m2": -0.03}, "Mn": {"Vzz_1e21_V_per_m2": -1.4, "asymmetry": 0.3, "isotope": "55Mn", "quadrupole_coupling_size_MHz": 11.2, "highest_NQR_line_MHz": 3.3}, "In1": {"Vzz_1e21_V_per_m2": -1.44, "asymmetry": 0.76, "Vzz_axis": "at 81° to its shortest bond (to S)", "isotope": "115In", "quadrupole_coupling_size_MHz": 26.9, "highest_NQR_line_MHz": 4.27}, "In2": {"Vzz_1e21_V_per_m2": -2.83, "asymmetry": 0.2, "Vzz_axis": "towards a neighbouring S", "isotope": "115In", "quadrupole_coupling_size_MHz": 52.7, "highest_NQR_line_MHz": 8.76}, "In3": {"Vzz_1e21_V_per_m2": 5.65, "asymmetry": 0.4, "Vzz_axis": "towards a neighbouring S", "isotope": "115In", "quadrupole_coupling_size_MHz": 106, "highest_NQR_line_MHz": 17.4}, "S1": {"Vzz_1e21_V_per_m2": -3.33, "asymmetry": 0.86, "isotope": "33S", "quadrupole_coupling_size_MHz": 5.6, "highest_NQR_line_MHz": 3.13}, "S2": {"Vzz_1e21_V_per_m2": -2.96, "asymmetry": 0.14, "isotope": "33S", "quadrupole_coupling_size_MHz": 4.96, "highest_NQR_line_MHz": 2.49}, "S3": {"Vzz_1e21_V_per_m2": 6.82, "asymmetry": 0.06, "isotope": "33S", "quadrupole_coupling_size_MHz": 11.4, "highest_NQR_line_MHz": 5.73}, "S4": {"Vzz_1e21_V_per_m2": 8.85, "asymmetry": 0.54, "isotope": "33S", "quadrupole_coupling_size_MHz": 14.8, "highest_NQR_line_MHz": 7.77}, "S5": {"Vzz_1e21_V_per_m2": 4.38, "asymmetry": 0.71, "isotope": "33S", "quadrupole_coupling_size_MHz": 7.34, "highest_NQR_line_MHz": 3.97}, "S6": {"Vzz_1e21_V_per_m2": 6.9, "asymmetry": 0.64, "isotope": "33S", "quadrupole_coupling_size_MHz": 11.6, "highest_NQR_line_MHz": 6.17}}}, "structure": {"cell": {"a": 13.217, "b": 7.499, "c": 7.417, "beta": 123.55}, "sites": [["Li", "2a", 0, 0, 0], ["Mn", "2a", 0.3642, 0, 0.6231], ["In", "2a", 0.3728, 0, 0.1137], ["In", "2a", 0.7573, 0, 0.2619], ["In", "4b", 0.1363, 0.2384, 0.6399], ["S", "2a", 0.1302, 0, 0.39], ["S", "2a", 0.1394, 0, 0.8895], ["S", "2a", 0.6152, 0, 0.3833], ["S", "2a", 0.6236, 0, 0.8625], ["S", "4b", 0.3728, 0.2285, 0.8536], ["S", "4b", 0.3881, 0.2246, 0.4079]], "relaxed_in": "r²SCAN", "starting_structure": "a calculated one from the Alexandria database"}, "ground_state": {"method": "r²SCAN", "program": "dft", "energy_above_hull_meV_per_atom": 31, "magnetic_order": "ferromagnetic"}, "notes_on_the_results": {"notes": ["By Löwdin's projections, In1's p orbital along the axis of Vzz holds 0.53 electrons, and the two across it 0.51 each on average; In2's p orbital along the axis of Vzz holds 0.49 electrons, and the two across it 0.48 each on average; In3's p orbital along the axis of Vzz holds 0.51 electrons, and the two across it 0.53 each on average. These counts move charge from anions to cations, so they compare only between sites with like neighbours, and to about 0.03 electron. In our tests an imbalance of under 0.2 electron followed the gradient poorly.", "At Li, Mn, S1, S2, S3, S4, S5 and S6, a coarser mesh of k-points may change the gradient by up to a quarter, or by 0.04 × 10²¹ V/m² where it is small.", "At Li the asymmetry comes out as 0.24, and 7Li's coupling and highest NQR line as 0.027 and 0.014 MHz. Only Vzz is given as a value, and it shows only that the gradient is near zero, since in a metal so small a one may be mostly the k-mesh's noise.", "Where the asymmetry is near 1, Vzz's sign and axis say little.", "The remaining notes are on the crystal's structure and ground state.", "The crystal's relaxation began in space group R3m with 14 atoms in the primitive cell, and didn't keep that symmetry.", "The gap depends on the magnetic order: on the k-points of the final runs in r²SCAN, an order with opposed spins at +7.8 meV per Mn has a gap of about 0.4 eV, where the given order has none.", "The ground state's bands, in r²SCAN, touch or overlap only slightly, and that functional can close a real gap."]}, "run_times": {"this_property": ["r²SCAN single point with electric field gradients, 2 runs (28 atoms, spin-polarised): 2.2 min (98 k-points) and 4.3 min (192 k-points) on 16 vCPUs (Intel Xeon).", "r²SCAN single point (28 atoms, 192 k-points, spin-polarised): 5.5 min on 16 vCPUs (Intel Xeon).", "Together these used 3.2 vCPU-hours."]}}